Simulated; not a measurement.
{"formula": "Ba2P2TeO9", "space_group": "P-1", "property": "point defect", "of": {"defect": "interstitial H"}, "method": {"name": "DD-RSH-CAM supercell at one k-point, with the atoms held where r²SCAN left them after a search in PBEsol, and corrected for its size", "program": "VASP 6.6.1, with our DFT code for the band gap and the permittivities, and pydefect 0.10.1 for the correction", "known_error": "Hydrogen's levels were 0.13 eV from measured ones on average in eight semiconductors, though in wide gaps it came out deep where a shallow state is also seen."}, "notes": ["Charges from +1 to −1 were calculated, in a supercell of 84 atoms whose images lie 10.3 Å apart. There, at one mean-value k-point, away from Γ, VASP relaxed eleven defect structures with PBEsol, and then, with r²SCAN, the best at each charge that the defect held. A relaxation stops, often at its first step in the second functional, once it is predicted to gain under 4 meV more in the first or 8 meV in the second, and that gain is counted. One that runs out of steps may have up to 50 meV left. The size correction (after Kumagai and Oba) uses a static permittivity of 8.0 to 15.3 by axis.", "Only its likeliest places were calculated, so a lower one may have been missed. Only the nearest neighbours are listed, so longer bonds may be left out.", "In our tests on nine oxides of Zn, Cd or main-group metals, DD-RSH-CAM's gap was always wider than the measured one, by 0.7 eV on average. So this gap may be too wide, and levels may lie nearer one edge or both than is given.", "The remaining notes are on the crystal's structure and ground state.", "The gap in r²SCAN is typically 20 to 30% too narrow, by our tests."], "caution": "Some of these results are doubtful; see the notes after them.", "structure": {"cell": {"a": 6.955, "b": 7.407, "c": 8.934, "alpha": 76.84, "beta": 80.1, "gamma": 75.66}, "sites": [["Ba", "2i", 0.1027, 0.3834, 0.2434], ["Ba", "2i", 0.3673, 0.8052, 0.4173], ["P", "2i", 0.1381, 0.1213, 0.6463], ["P", "2i", 0.3775, 0.5193, 0.8172], ["Te", "2i", 0.3525, 0.8883, 0.9555], ["O", "2i", 0.0366, 0.7083, 0.3494], ["O", "2i", 0.0687, 0.9352, 0.6745], ["O", "2i", 0.199, 0.5261, 0.94], ["O", "2i", 0.2767, 0.1104, 0.7763], ["O", "2i", 0.2799, 0.149, 0.4942], ["O", "2i", 0.3302, 0.5211, 0.6568], ["O", "2i", 0.3792, 0.0726, 0.0998], ["O", "2i", 0.4476, 0.6544, 0.1439], ["O", "2i", 0.4688, 0.6999, 0.8051]], "relaxed_in": "r²SCAN", "starting_structure": "a calculated one from the Materials Project"}, "values": {"host_band_gap_eV": 7.08, "stable_charges": [1, -1], "transition_levels": [{"charges": "+1/-1", "above_valence_band_eV": 4.82, "below_conduction_band_eV": 2.27}]}, "ground_state": {"method": "r²SCAN", "program": "our DFT code", "energy_above_hull_meV_per_atom": 0, "magnetic_order": "none"}, "notes_on_the_results": {"notes": ["VASP then ran DD-RSH-CAM on three of the defect's structures and on the perfect cell, with the atoms held. Those are the states that were stable in r²SCAN or might become so, and the hybrid hasn't tested any other charge. The valence-band top is the perfect cell's highest level, moved by r²SCAN's step from its k-point to the true top, and the gap of 7.1 eV is DD-RSH-CAM's by our DFT code. These values leave out spin–orbit coupling, which narrows the ground state's gap by 0.03 eV. DD-RSH-CAM's share of exact exchange falls from 100% at short range to 32% at long range, which is the inverse of the crystal's electronic permittivity, and is half way between at 0.3 Å.", "As the Fermi level rises through the gap, the defect's charge goes from +1 to −1. (+1/−1) lies 4.82 eV above the valence-band top and 2.27 eV below the conduction-band bottom. It takes more than one electron at once (negative U), and there the charge 0 lies 0.63 eV higher.", "Counting from the valence-band top, the study from r²SCAN's energies, in HSE06's gap of 5.2 eV, has (+1/−1) at 3.32 eV. That puts (+1/−1) 1.84 eV below HSE06's conduction-band bottom.", "At a charge of +1, it has 1 O at 1.05 Å, and 2 O atoms have moved 0.6 to 0.8 Å off their sites. At a charge of −1, it has 1 Te at 1.71 Å.", "At a charge of −1, DD-RSH-CAM leaves a force of 1.4 eV/Å, net of any in the perfect cell, on an atom, so that state might gain up to some tenths of an eV by relaxing."]}, "run_times": {"this_property": ["Our DFT code, r²SCAN DFPT permittivity and Born charges with their ground state (28 atoms, 24 k-points, further k-points of its own for the field's response): 32 s on 16 vCPUs (AMD EPYC).", "Our DFT code, RPA@r²SCAN dielectric matrix at one q-point with its ground state (28 atoms, 2 k-points, 1,798 empty bands, 150 eV screening cutoff): 49 s on 16 vCPUs (AMD EPYC).", "Our DFT code, DD-RSH-CAM single point (28 atoms, 18 k-points): 3.1 min on 16 vCPUs (AMD EPYC).", "Our DFT code, DD-RSH-CAM's screened stand-in single point with band energies (28 atoms, 18 k-points, bands at 3 k-points): 3.0 min on 16 vCPUs (AMD EPYC).", "Our DFT code, r²SCAN single point (28 atoms, 24 k-points): 24 s on 4 vCPUs (AMD EPYC).", "Our DFT code, HSE06 single point with band energies (28 atoms, 18 k-points, bands at 3 k-points): 4.6 min on 16 vCPUs (AMD EPYC).", "Our DFT code, r²SCAN single point with band energies (28 atoms, 48 k-points, bands at 4 k-points): 13 s on 16 vCPUs (AMD EPYC).", "Our DFT code, r²SCAN DFPT Γ-point phonons, permittivity and Born charges with their ground state (28 atoms, 24 k-points, further k-points of its own for the field's response): 83 s on 16 vCPUs (AMD EPYC).", "pydefect, finite-size charge corrections, 13 runs: 2 to 3 s each on 4 vCPUs (AMD EPYC), summing to 31 s.", "Its runs, timed or not, include those on the perfect crystal, and the semilocal search for the defect's structures."]}}